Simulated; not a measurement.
{"formula": "NiNb3Se6", "space_group": "P6_322", "property": "phonon-limited electrical resistivity", "method": {"name": "An attempt at harmonic phonons and their coupling to each spin's electrons by linear response in PBEsol, without spin–orbit coupling, and then at the Boltzmann equation with the spins held as they came out, whose result our own script scales to the converged plasma energies", "program": "dft"}, "notes": ["Magnons and disorder of the spins are left out. They add to the resistivity and mix the two spins' currents, the more so the nearer the ordering temperature is, which isn't calculated here.", "These numbers are for spins that are held in order, which can itself make directions differ. If the real crystal orders only below 300 K, or not at all, then at 300 K its current isn't polarised, and any disordered moments may scatter more than the phonons do.", "It's in PBEsol since we don't run r²SCAN's linear response on magnets.", "The remaining notes are on the crystal's structure and ground state.", "Without a U, r²SCAN can turn an insulating sulfide or selenide with moments into a metal, as r²SCAN did GaV₄S₈ in our tests, though most such metals had no gap in HSE06 either.", "r²SCAN can give a metal moments that are too large, or that the real one lacks, and can choose the wrong order."], "caution": "Some of these results are doubtful; see the notes after them.", "structure": {"cell": {"a": 6.048, "c": 12.575}, "sites": [["Ni", "2c", "1/3", "2/3", 0.25], ["Nb", "2a", 0, 0, 0], ["Nb", "4f", "1/3", "2/3", 0.5007], ["Se", "12i", 0.0023, 0.3332, 0.8682]], "relaxed_in": "r²SCAN", "starting_structure": "a calculated one from the Materials Project"}, "values": {"resistivity_300K_microohm_cm": null}, "ground_state": {"method": "r²SCAN", "program": "dft", "energy_above_hull_meV_per_atom": 6, "magnetic_order": "antiferromagnetic"}, "notes_on_the_results": {"notes": ["No value is given. PBEsol loses or turns 44% of its moments, so the response would be of another state than the ground state's. Either state may be the real one.", "The run's numbers follow all the same. They may be far off.", "The DFT code relaxed the crystal again in PBEsol, starting from the ground state's magnetic order, where its volume is 5.8% smaller. The moments within its atoms' spheres are 41% below the ground state's. Linear response gave its harmonic phonons and their coupling to each spin's electrons, on a mesh that stands for a supercell 12 Å wide.", "With the spins held as they came out, the Boltzmann equation gives a perfect crystal 226 μΩ cm from phonons at 300 K, as the inverse of its mean conductivity. It is 158 in the plane of a and b, and 1578 along c. The mean free path, weighted by the current, is 1.73 nm. That is so short that a real crystal's resistivity would begin to saturate.", "Carriers, in PBEsol: those of each spin have a plasma energy of 1.15 eV and 0.23 states per eV per atom, with λ = 0.45 and λ_tr = 0.51. λ_tr counts each collision by how much it turns the current.", "The two spins conduct alike along every direction, so the current isn't polarised.", "By Drude's formula, the resistivity is scaled from the plasma energies on the Fermi surface's mesh to the converged ones. On half as many points along each axis of that mesh, it differs by up to 5%. For any spin that carries much of the current, the full mesh's density of states is within 3% of the converged one. The phonons' own mesh wasn't refined. At q = (0, 0, 0.5) and q = (0.5, 0, 0.5) in the reciprocal axes of the cell that is given, where a distortion would double the primitive cell, the phonons are merely interpolated, so an instability there could be missed."], "on_the_method": {"known_error": "It leaves out magnons and disorder of the spins, and in our tests it gave 0.24 to 0.79 times the measured resistivities of seven magnets that are ordered at 300 K, and Fe's current a polarisation of 21%, against 77% measured in a film (arXiv:2412.20531). Those runs had passed the checks that this one failed."}}, "run_times": {"this_property": ["PBEsol single point (20 atoms, 32 k-points, spin-polarised): 19 s on 4 vCPUs (AMD EPYC).", "PBEsol single point (20 atoms, 324 k-points, spin-polarised): 38 s on 16 vCPUs (AMD EPYC).", "PBEsol relaxation (20 atoms, 108 k-points, spin-polarised, 6 steps): 30 s on 16 vCPUs (AMD EPYC).", "PBEsol DFPT electron–phonon coupling with its ground state and Boltzmann resistivity (20 atoms, 108 k-points, 4-point q-mesh, 2,048-point fine k- and q-mesh, spin-polarised): 7.5 h on 60 vCPUs (Intel Xeon).", "Together these used 452 vCPU-hours."]}}